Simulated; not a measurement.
{"material": "amorphous Fe₇₉B₁₁Si₁₀", "nominal_atomic_percent": {"B": 11.0, "Fe": 79.0, "Si": 10.0}, "how_its_cells_were_made": "The learned potential PET-OMat-S 1.0 cooled 4 melts of about 100 atoms (starting temperature 2400 to 2500 K) at 66 to 70 K/ps, with its pressure corrected to DFT's, to 45% of their starting temperature, and then to 300 K in a few ps. VASP, in r²SCAN at one k-point, with collinear spin from a ferromagnetic start, then relaxed each glass's atoms and volume at 0 K. So fast a quench leaves more disorder than a real glass has, and the composition may really crystallise or unmix.", "cell": "Number 1 of 4. One cell's values scatter about the glass's.", "atoms_in_the_cell": {"B": 10, "Fe": 77, "Si": 10}, "structure": {"method": "A learned potential's quench, relaxed in r²SCAN by VASP.", "cubic_cell_side_angstrom": 10.276, "positions_angstrom": {"B": [[4.82, 7.89, 1.15], [0.32, 2.14, 4.41], [8.66, 0.41, 5.96], [0.26, 10.03, 2.47], [4.47, 3.53, 6.2], [6.35, 7.29, 4.73], [3.46, 9.84, 5.68], [3.17, 1.04, 1.31], [0.5, 1.08, 8.67], [8.6, 4.44, 5.68]], "Fe": [[3.78, 2.95, 4.26], [5.65, 5.35, 9.3], [8.57, 9.33, 2.2], [4.09, 8.96, 7.51], [8.02, 9.28, 9.81], [8.85, 0.5, 8.14], [8.23, 6.78, 6.03], [0.43, 9.43, 9.39], [3.48, 9.33, 9.92], [1.75, 8.82, 5.88], [9.2, 7.42, 0.59], [8.2, 2.85, 7.18], [4.01, 9.68, 2.11], [0.16, 1.42, 6.58], [6.85, 7.49, 1.01], [9.84, 1.01, 0.35], [4.08, 7.92, 4.64], [4.3, 5.56, 1.0], [10.02, 5.67, 4.54], [8.71, 3.21, 0.84], [7.26, 5.06, 4.25], [7.61, 6.56, 8.91], [9.8, 9.08, 6.78], [8.1, 7.11, 3.24], [9.41, 3.83, 3.4], [3.29, 3.25, 1.68], [1.92, 6.8, 4.3], [6.1, 3.33, 0.62], [7.9, 8.95, 4.95], [5.26, 1.71, 2.5], [5.65, 2.85, 7.99], [5.56, 6.97, 6.99], [5.95, 0.06, 8.58], [8.59, 2.3, 4.96], [5.93, 9.65, 0.69], [0.59, 6.72, 6.53], [1.62, 1.38, 2.61], [5.55, 6.58, 2.89], [3.51, 6.68, 9.23], [9.29, 5.15, 7.52], [1.36, 7.26, 0.1], [0.4, 7.86, 2.45], [4.38, 0.44, 4.15], [5.41, 4.18, 2.83], [2.55, 4.68, 5.57], [6.09, 8.92, 3.12], [3.02, 7.52, 2.08], [5.68, 9.32, 5.68], [9.4, 1.54, 2.69], [2.0, 4.64, 9.94], [2.56, 2.81, 7.38], [1.65, 5.53, 1.85], [0.32, 3.69, 5.94], [2.15, 1.3, 5.18], [4.83, 1.38, 0.23], [7.38, 5.23, 1.35], [10.13, 0.07, 4.49], [2.1, 9.39, 3.66], [4.02, 4.9, 7.6], [3.94, 3.46, 9.6], [1.53, 3.67, 3.61], [3.06, 6.81, 6.65], [10.19, 3.04, 8.78], [1.67, 9.62, 1.12], [2.04, 0.22, 7.55], [6.8, 0.95, 6.51], [6.1, 2.83, 5.03], [7.39, 1.02, 1.38], [7.19, 0.67, 3.94], [4.43, 1.33, 6.35], [7.35, 8.7, 7.46], [4.97, 5.4, 5.15], [6.71, 4.81, 6.89], [7.43, 1.79, 9.41], [2.01, 1.69, 9.99], [0.73, 3.26, 1.21], [9.89, 5.24, 9.91]], "Si": [[7.34, 2.92, 2.84], [1.86, 8.16, 8.16], [5.66, 7.98, 9.23], [10.03, 7.99, 4.69], [7.74, 4.18, 9.16], [3.44, 5.28, 3.31], [9.62, 7.46, 8.47], [1.46, 4.97, 7.77], [3.87, 1.15, 8.55], [9.65, 5.61, 1.99]]}}, "density": {"method": "The volume that VASP's r²SCAN gave after the learned potential's quench.", "known_error": "Against 31 measured amorphous metals it was 3% high on average, and its root-mean-square error in a change was 9%.", "g_per_cm3": 7.18}}